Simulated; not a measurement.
{"formula": "BaCuFeCmO5", "space_group": "P4mm", "property": "electric field gradients and quadrupole couplings", "method": {"name": "r²SCAN+U (U = 3 eV on Cu and 2.5 eV on Fe)", "program": "dft", "known_error": "In our tests on 74 crystals, none a known magnet or with a U, 83 quadrupole couplings lay typically 10% from the measured ones, but small ones can be far off, and in four salts with nearly degenerate d orbitals Fe's Mössbauer splittings were mostly 1.6 to 3 times too large."}, "notes": ["The gradients are for atoms at rest. Vzz is the tensor's principal value of largest size. A coupling is the size of eQVzz/h, for the isotope's tabulated quadrupole moment Q (Stone, IAEA, INDC(NDS)-0833, 2021). A site's number counts its element's sites in the structure's order.", "Spin–orbit coupling is left out, which can move the gradients at and beside Cm. In our tests it moved some heavy elements' by next to nothing, and Bi's in Bi₂Se₃ by over half.", "The gradients are those of the magnetic state, whose order, uneven filling of the orbitals or slight distortion can give a site a gradient or an asymmetry that the structure's symmetry forbids. Where it makes a site's atoms differ, the largest is given. An NQR line leaves out the hyperfine field of that order, which would split it.", "The remaining notes are on the crystal's structure and ground state.", "Nearly all the compounds of Cm from which the hull is built are copies of like elements' compounds, so a missing competing phase is likelier than usual.", "In our tests on ten oxides and oxychlorides of divalent Cu, the gap in r²SCAN with a U missed measured ones by 0.4 eV on average, and was from 1.0 too narrow to 0.4 too wide.", "With spin–orbit coupling a gap in r²SCAN+U is usually too narrow, so it needn't be nearer the real one than the gap without.", "r²SCAN+U can choose the wrong magnetic order, or give one to a crystal that really has none.", "Where Cu is beyond divalent, the gap and the moments can be false: r²SCAN with a U gave both to LaCuO₃, whose films are paramagnetic metals (Wang et al., arXiv:2504.07369, 2025)."], "caution": "The crystal's structure or ground state is in some doubt; see the notes after the results.", "values": {"sites": {"Ba": {"Vzz_1e21_V_per_m2": 8.49, "asymmetry": 0.03, "isotope": "137Ba", "quadrupole_coupling_size_MHz": 48.4, "highest_NQR_line_MHz": 24.2}, "Cu": {"Vzz_1e21_V_per_m2": -11.3, "asymmetry": 0.0, "Vzz_axis": "along c", "isotope": "63Cu", "quadrupole_coupling_size_MHz": 60.3, "highest_NQR_line_MHz": 30.1}, "Fe": {"Vzz_1e21_V_per_m2": -0.68, "asymmetry": 0.32}, "Cm": {"Vzz_1e21_V_per_m2": null}, "O1": {"Vzz_1e21_V_per_m2": 4.35, "asymmetry": 0.0, "isotope": "17O", "quadrupole_coupling_size_MHz": 2.69, "highest_NQR_line_MHz": 0.808}, "O2": {"Vzz_1e21_V_per_m2": 9.92, "asymmetry": 0.26, "isotope": "17O", "quadrupole_coupling_size_MHz": 6.14, "highest_NQR_line_MHz": 1.82}, "O3": {"Vzz_1e21_V_per_m2": 5.34, "asymmetry": 0.7, "isotope": "17O", "quadrupole_coupling_size_MHz": 3.3, "highest_NQR_line_MHz": 0.918}}}, "structure": {"cell": {"a": 3.91, "c": 7.81}, "sites": [["Ba", "1a", 0, 0, 0], ["Cu", "1b", 0.5, 0.5, 0.2513], ["Fe", "1b", 0.5, 0.5, 0.7219], ["Cm", "1a", 0, 0, 0.4706], ["O", "1b", 0.5, 0.5, 0.958], ["O", "2c", 0.5, 0, 0.2778], ["O", "2c", 0.5, 0, 0.6599]], "relaxed_in": "r²SCAN+U (U = 3 eV on Cu and 2.5 eV on Fe)", "starting_structure": "a guess, made by putting other elements into another crystal's structure, with its cell estimated from like compounds, by learned potentials and a fit to DFT's volumes"}, "ground_state": {"method": "r²SCAN+U", "program": "dft", "energy_above_hull_meV_per_atom": 0, "magnetic_order": "antiferromagnetic"}, "notes_on_the_results": {"notes": ["In 10²¹ V/m², Vzz comes out as −16.5 (asymmetry 0.04) at Cm. That isn't given as a value, since the f shell may be partly filled, and this calculation can't be relied on for which of its orbitals are filled.", "By Löwdin's projections, Cu's d orbitals hold 9.32 electrons, and dxy + dx²−y² − (dxz + dyz)/2 − dz² is −0.55, with z along the axis of Vzz. These counts move charge from anions to cations, so they compare only between sites with like neighbours, and to about 0.03 electron. A positive imbalance makes Vzz more positive, but uneven p orbitals, which aren't counted, often outweigh it.", "The remaining notes are on the crystal's structure and ground state.", "The electrons with a U may settle in several states, and this is the lowest that a search found in this cell."]}, "run_times": {"this_property": ["r²SCAN+U single point with electric field gradients (18 atoms, 200 k-points, spin-polarised): 67 s on 16 vCPUs (Intel Xeon).", "r²SCAN+U single point (18 atoms, 200 k-points, spin-polarised): 2.6 min on 16 vCPUs (Intel Xeon).", "Together these used 59 vCPU-minutes."]}}